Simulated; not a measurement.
{"formula": "Ba4Zr3TiO12", "space_group": "I4mm", "property": "Bader charges", "method": {"name": "r²SCAN, with Bader's analysis of the density", "program": "our DFT code", "known_error": "In our tests on over 100 crystals, our DFT code's and VASP's mean charges of an element differed by 0.01 e in the median, and by about 0.3 e at most, in perchlorates, where our DFT code's match a calculation with all the electrons."}, "notes": ["Sites are numbered by element in the order of the structure's list, and are given only where an element's atoms differ by 0.05 e or more.", "A Bader charge is not an oxidation state: in a salt it's usually smaller, and in an alloy it also counts how the atoms share the space.", "Our own script averages the atoms' charges, and gives any maximum of the density on a bond between two like atoms of a non-metal or metalloid to those atoms.", "The remaining notes are on the crystal's structure and ground state.", "In a wide-gap oxide of Ti, V, Nb, Ta, Mo or W, the gap in r²SCAN is typically 0 to 15% below the measured edge of absorption, by our tests."], "values": {"mean_charges_e": {"Ba": 1.58, "Zr": 2.63, "Ti": 2.35, "O": -1.38}, "charges_of_unlike_sites_e": {"O1": -1.37, "O2": -1.33, "O3": -1.4, "O4": -1.36, "O5": -1.4}, "mean_basin_volumes_Å3": {"Ba": 22.0, "Zr": 9.8, "Ti": 7.1, "O": 13.5}}, "structure": {"cell": {"a": 8.302, "c": 8.323}, "sites": [["Ba", "8c", 0.2495, 0.2495, 0], ["Zr", "2a", 0, 0, 0.2465], ["Zr", "4b", 0, 0.5, 0.2521], ["Ti", "2a", 0, 0, 0.7446], ["O", "2a", 0, 0, -0.0012], ["O", "2a", 0, 0, 0.5141], ["O", "4b", 0, 0.5, 0.0032], ["O", "8d", 0.2421, 0, 0.7533], ["O", "8d", 0.25, 0, 0.2558]], "relaxed_in": "r²SCAN", "starting_structure": "an ordered model of a disordered alloy, made by putting other elements into a structure from the Materials Project or the Crystallography Open Database and relaxing it with the learned potential PET-OMat"}, "ground_state": {"method": "r²SCAN", "program": "our DFT code", "energy_above_hull_meV_per_atom": 10, "magnetic_order": "none"}, "run_times": {"this_property": ["Our DFT code, r²SCAN single point with Bader charges (20 atoms, 192 k-points): 23 s on 4 vCPUs (AMD EPYC)."]}}